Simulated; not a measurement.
{"formula": "ThCoSi3", "space_group": "I4mm", "property": "electric field gradients and quadrupole couplings", "method": {"name": "r²SCAN", "program": "dft", "known_error": "In our tests on 74 crystals, 83 quadrupole couplings of various elements lay typically 10% from the measured ones, and within 25% four times in five, though small ones can be far off."}, "notes": ["The gradients are for atoms at rest. Vzz is the tensor's principal value of largest size. A coupling is the size of eQVzz/h, for the isotope's tabulated quadrupole moment Q (Stone, IAEA, INDC(NDS)-0833, 2021). A site's number counts its element's sites in the structure's order.", "Spin–orbit coupling is left out, which can move the gradients at and beside Th. In our tests it moved some heavy elements' by next to nothing, and Bi's in Bi₂Se₃ by over half.", "We haven't compared a gradient at Th with measurement, so the known error doesn't cover it."], "caution": "Some of these results are doubtful; see the notes after them.", "values": {"sites": {"Th": {"Vzz_1e21_V_per_m2": 6.72, "asymmetry": 0.0, "isotope": "229Th", "quadrupole_coupling_size_MHz": 505, "highest_NQR_line_MHz": 152}, "Co": {"Vzz_1e21_V_per_m2": -1.08, "asymmetry": 0.0, "Vzz_axis": "along c (towards a neighbouring Si)", "isotope": "59Co", "quadrupole_coupling_size_MHz": 11.0, "highest_NQR_line_MHz": 2.35}, "Si1": {"Vzz_1e21_V_per_m2": -1.3, "asymmetry": 0.0}, "Si2": {"Vzz_1e21_V_per_m2": 5.44, "asymmetry": 0.21}}}, "structure": {"cell": {"a": 4.158, "c": 9.441}, "sites": [["Th", "2a", 0, 0, 0], ["Co", "2a", 0, 0, 0.3393], ["Si", "2a", 0, 0, 0.5798], ["Si", "4b", 0, 0.5, 0.2409]], "relaxed_in": "r²SCAN", "starting_structure": "a calculated one from the Materials Project"}, "ground_state": {"method": "r²SCAN", "program": "dft", "energy_above_hull_meV_per_atom": 0, "magnetic_order": "none"}, "notes_on_the_results": {"notes": ["By Löwdin's projections, Co's d orbitals hold 8.05 electrons, and dxy + dx²−y² − (dxz + dyz)/2 − dz² is −0.04, with z along the axis of Vzz. These counts move charge from anions to cations, so they compare only between sites with like neighbours, and to about 0.03 electron. A positive imbalance makes Vzz more positive, but uneven p orbitals, which aren't counted, often outweigh it.", "At Th, Si1 and Si2, a coarser mesh of k-points may change the gradient by up to a quarter, or by 0.04 × 10²¹ V/m² where it is small."]}, "run_times": {"this_property": ["r²SCAN single point with electric field gradients, 2 runs (5 atoms): 14 s (2,304 k-points) and 20 s (4,800 k-points) on 4 vCPUs (AMD EPYC).", "r²SCAN single point (5 atoms, 1,152 k-points): 13 s on 4 vCPUs (AMD EPYC).", "Together these used 3.1 vCPU-minutes."]}}